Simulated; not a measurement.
{"formula": "Ni4InSb12", "space_group": "Im-3", "property": "Mössbauer parameters", "of": {"nucleus": "121Sb"}, "method": {"name": "r²SCAN", "program": "dft", "known_error": "In our tests its isomer shifts missed 16 measured ones by 0.5 mm/s on average, and its quadrupole couplings missed 83 measured ones of various elements, three of them Sb's, by 10% in the median."}, "notes": ["The parameters are for atoms at rest. Velocities are for the γ ray of 37.13 keV. The coupling is eQVzz, for the ground level's tabulated quadrupole moment Q of −543 mb (Stone, IAEA, INDC(NDS)-0833, 2021).", "The isomer shift is against InSb, from the density at the nucleus by a straight line that is fitted to the measured shifts of 16 sites. In our tests that line put InSb itself at +0.47 mm/s, and not at zero. How well it ranks similar crystals hasn't been tested.", "Spin–orbit coupling is left out, which can move the gradients at and beside In and Sb. In our tests it moved some heavy elements' by next to nothing, and Bi's in Bi₂Se₃ by over half."], "values": {"sites": {"Sb": {"isomer_shift_mm_per_s": -1.83, "quadrupole_coupling_mm_per_s": 4.51, "Vzz_1e21_V_per_m2": -10.3, "asymmetry": 0.72, "Vzz_axis": "along ⟨100⟩"}}}, "structure": {"cell": {"a": 9.254}, "sites": [["Ni", "8c", 0.25, 0.25, 0.25], ["In", "2a", 0, 0, 0], ["Sb", "24g", 0, 0.1591, 0.3375]], "relaxed_in": "r²SCAN", "starting_structure": "a calculated one from the Alexandria database"}, "ground_state": {"method": "r²SCAN", "program": "dft", "energy_above_hull_meV_per_atom": 62, "magnetic_order": "none"}, "notes_on_the_results": {"notes": ["By Löwdin's projections, Sb's valence shell holds 1.77 s and 3.28 p electrons, of which the p orbital along the axis of Vzz holds 1.18 electrons, and the two across it 1.05 each on average. These counts move charge from anions to cations, so they compare only between sites with like neighbours, and to about 0.03 electron. In our tests an imbalance of under 0.2 electron followed the gradient poorly. In a few test crystals an s electron was worth about −19 mm/s of shift, and a p electron +1."]}, "run_times": {"this_property": ["r²SCAN single point with electric field gradients (17 atoms, 8×8×8 k-mesh): 12 s on 16 vCPUs (Intel Xeon).", "r²SCAN single point with electric field gradients (17 atoms, 6×6×6 k-mesh): 39 s on 4 vCPUs (Intel Xeon).", "r²SCAN single point (17 atoms, 6×6×6 k-mesh): 50 s on 4 vCPUs (Intel Xeon).", "Together these used 9.1 vCPU-minutes."]}}